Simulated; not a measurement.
{"material": "amorphous Nb₇₈Ge₂₂", "nominal_atomic_percent": {"Ge": 22.0, "Nb": 78.0}, "how_its_cells_were_made": "The learned potential PET-MAD-S 1.6 cooled 6 melts of about 100 atoms (starting temperature 2100 to 2500 K) at 16 to 20 K/ps, with its pressure corrected to DFT's, to 45% of their starting temperature, and then to 300 K in a few ps. VASP, in r²SCAN at one k-point, without spin, then relaxed each glass's atoms and volume at 0 K. So fast a quench leaves more disorder than a real glass has, and the composition may really crystallise or unmix.", "cell": "Number 4 of 6. One cell's values scatter about the glass's.", "atoms_in_the_cell": {"Ge": 22, "Nb": 78}, "structure": {"method": "A learned potential's quench, relaxed in r²SCAN by VASP.", "cubic_cell_side_angstrom": 12.117, "positions_angstrom": {"Ge": [[9.06, 1.16, 5.07], [7.12, 2.12, 9.95], [8.19, 9.3, 1.42], [10.06, 7.71, 7.51], [2.71, 2.32, 4.27], [11.84, 9.99, 4.8], [6.75, 9.59, 4.96], [1.88, 7.63, 11.29], [3.01, 1.38, 0.32], [8.32, 10.94, 11.04], [6.88, 6.63, 11.4], [0.91, 7.74, 2.9], [1.26, 10.55, 9.62], [5.06, 0.14, 7.72], [11.12, 1.75, 1.42], [3.56, 5.3, 8.88], [6.72, 6.04, 4.93], [3.37, 10.17, 3.33], [3.95, 6.1, 2.23], [11.94, 4.69, 5.52], [6.02, 2.63, 2.77], [10.37, 5.8, 10.78]], "Nb": [[0.88, 2.91, 11.85], [3.07, 8.46, 1.35], [4.72, 4.57, 4.27], [9.64, 8.58, 11.37], [11.76, 7.96, 9.69], [2.8, 10.72, 7.61], [11.75, 7.2, 0.48], [8.35, 3.86, 8.31], [3.04, 4.0, 6.42], [9.25, 5.63, 5.83], [2.58, 8.04, 8.73], [7.03, 11.93, 1.05], [5.96, 4.62, 0.97], [1.38, 0.97, 2.36], [2.28, 8.7, 5.44], [4.2, 6.66, 6.51], [8.53, 9.55, 8.76], [5.54, 7.35, 9.16], [6.02, 4.78, 7.24], [11.61, 7.37, 5.28], [0.43, 9.73, 12.03], [0.96, 10.42, 2.42], [10.49, 11.65, 6.65], [4.17, 6.46, 11.59], [0.59, 3.53, 2.96], [10.99, 5.97, 3.09], [8.42, 6.43, 9.16], [10.82, 3.12, 9.92], [4.66, 2.65, 8.65], [9.14, 1.36, 11.63], [3.45, 3.63, 11.09], [4.58, 11.09, 5.39], [8.9, 6.6, 1.04], [8.31, 7.76, 3.73], [8.13, 4.82, 2.83], [5.97, 4.56, 10.13], [1.44, 3.27, 8.67], [10.19, 3.33, 3.91], [9.17, 0.56, 8.93], [6.17, 9.24, 11.68], [2.07, 5.8, 4.23], [4.22, 0.57, 2.8], [5.58, 1.96, 12.06], [5.17, 9.39, 7.42], [5.86, 9.99, 2.49], [10.7, 4.3, 0.82], [11.09, 0.2, 3.63], [0.91, 5.3, 10.44], [8.64, 10.98, 3.49], [7.51, 11.15, 6.85], [5.04, 2.04, 5.58], [1.57, 5.5, 1.15], [3.36, 3.5, 1.88], [8.56, 1.79, 2.28], [9.43, 9.32, 5.62], [7.56, 3.34, 5.04], [0.57, 0.21, 11.65], [10.77, 10.89, 10.0], [6.0, 11.76, 10.1], [3.89, 11.09, 0.56], [10.23, 11.31, 0.96], [10.37, 2.8, 7.04], [11.14, 5.36, 8.14], [10.6, 8.98, 2.56], [7.41, 1.64, 7.24], [0.3, 0.58, 8.22], [0.1, 9.48, 7.39], [2.73, 1.27, 6.94], [6.24, 7.25, 1.86], [3.69, 9.58, 10.53], [1.47, 6.25, 7.21], [0.34, 1.98, 5.52], [8.31, 4.1, 11.55], [4.8, 7.95, 4.17], [7.22, 7.73, 6.9], [6.64, 0.37, 4.19], [1.71, 11.67, 4.98], [3.11, 0.6, 9.91]]}}, "density": {"method": "The volume that VASP's r²SCAN gave after the learned potential's quench.", "known_error": "Against 31 measured amorphous metals it was 3% high on average, and its root-mean-square error in a change was 9%.", "g_per_cm3": 8.26}, "resistivity": {"method": "Calculated by the Kubo–Greenwood formula, in r²SCAN without spin, by our plane-wave PAW DFT code, at 500 eV on a shifted 3×3×3 mesh. The formula's delta function is broadened to a half-width of 0.1 eV at 1/e of its height. The conductivity is averaged over the axes. The structure is VASP's relaxed one, with no thermal motion, so the temperature enters only by the Fermi function. Spin–orbit coupling, localisation beyond the cell, and a real sample's impurities, voids and surfaces are left out.", "known_error": "It narrowly missed our bar on 93 measured amorphous metals with under 40% of Mn, Fe and Co. It was about 10% low on average, and the root-mean-square error of the logarithm was 26% (32% among films), against 53% for one constant. By a split made afterwards, the 71 that are based on transition metals give 21% against 28%, with 83% of clearly different pairs in the right order, where our bar is 85%. All ten that measure over 300 µΩ cm came out at 0.4 to 0.7 of that. Only one of the 93 held nitrogen, and none was a boride or phosphide of an early transition metal.", "at_300_k_microohm_cm": 148.0, "at_other_broadenings_microohm_cm": {"0.05 eV": 146.0, "0.2 eV": 152.0, "0.4 eV": 147.0}, "notes_on_the_results": {"cautions": ["Among the checked alloys that were calculated at 100 to 200 µΩ cm, one constant did as well as this method (22%), so a small difference from another such alloy may not be real."]}}, "density_of_states": {"method": "Our sums over the same levels, in r²SCAN without spin, by our plane-wave PAW DFT code, each broadened by exp(−x²/s²) with s = 0.15 eV, and counting both spins.", "known_error": "It wasn't checked against measurements. A measured Sommerfeld coefficient is larger than the bare one, by the electrons' coupling to vibrations and spins.", "at_the_fermi_level_per_ev_and_atom": 0.72}, "run_times": ["r²SCAN ground state and Kubo–Greenwood sums in our DFT code (100 atoms): 360 s on 16 vCPUs (AMD EPYC)."]}